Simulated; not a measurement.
{"material": "Zr₃Ir on ZnO(0001)", "family": "contacts to zinc oxide and gallium oxide", "design": {"semiconductor": "ZnO", "face": "(0001)", "contact": "Zr3Ir"}, "name": "Zr₃Ir on ZnO(0001)", "semiconductor": "ZnO", "semiconductor_face": "(0001)", "contact": "Zr3Ir", "contact_structure": "relaxed from COD 2020030", "contact_space_group": "I-42m", "spin": "none, so any magnetic order is left out", "terminating_element": null, "segregated_element": null, "method": "Periodic cells of alternating semiconductor and contact, each with two interfaces and its own orientation of the contact, which takes the strain. The learned potential PET-MAD chose each cell's endings and arrangement. Our DFT code then relaxed all but the semiconductor's middle in r²SCAN (PAW, 480 eV). A barrier joins r²SCAN's Fermi level to the bulk's HSE06 band edges through the electrostatic potential in that middle, with spin–orbit coupling in the valence edge. It is the named face's, and the interface energy is the mean of that face's and the opposite one's. The interface energy is against the bulk semiconductor and the strained contact, whose strain energy is the learned potential's, at the chemical potentials given, which are in the middle of any range that is left free, and against the pure element for any added atoms. That with no reservoir has each cell at the potentials that favour it least, of those that the two crystals allow. A relaxation has settled once its forces are under 0.12 eV/Å and the next step promises under 0.03 eV, or once they are under 0.35 eV/Å and two steps have gained under 0.03 eV.", "check_against_measurements": {"summary": "This method failed its comparison with measurements on such contacts. Against published electron barriers of 28 contacts on ZnO and β-Ga₂O₃, it was 0.57 eV off (root mean square), and 0.28 eV too low on average. The difference between two contacts was 0.75 eV off, which is worse than the 0.25 eV of predicting none, as it makes barriers vary with the metal far more than measured ones do. Compounds and interface energies are unchecked. That comparison came before the search was made to favour stoichiometric faces, and a rerun of most of its cases was still worse than predicting none. The calculated gaps of ZnO and β-Ga₂O₃ are only 2.50 and 4.19 eV, against a measured 3.35 (as quoted in Allen's thesis, University of Canterbury, 2008) and 4.88 (as quoted by Mock et al., Physical Review B 96, 245205, 2017), so hole barriers are probably too low. So these values are this method's, and aren't known to be a real contact's.", "properties": {}}, "notes": ["on this polar face the barrier is rough, as the potential's slope in the semiconductor's middle is followed in a straight line to the face", "every interface is clean and at 0 K; the search lets the outer 3 to 4 Å of each crystal mix, which for a reactive metal can take up most or all of the contact, as that may be only 11 Å thick", "the search is short and can miss the lowest arrangement, and the barriers have no image lowering or band bending", "the k-mesh is shifted to leave out the zone's centre, so states at a band's very edge aren't sampled; a negative barrier means that the Fermi level lies in the band, and its size is rough", "VASP supplied the band edges' small steps from the k-mesh to the true extrema, and the spin–orbit shift", "in choosing the cells, any more or less O than a stoichiometric face has was priced at whichever end of the semiconductor's range of chemical potentials favours it least", "the search could add or remove outer atoms, so the element that meets the contact needn't be the one that usually ends this face"], "caution": "Some of these results are doubtful; see the notes after them.", "electron_barrier_eV": 0.02, "hole_barrier_eV": 2.48, "hse06_band_gap_eV": 2.5, "interface_energy_J_per_m2": -5.66, "interface_energy_with_no_reservoir_J_per_m2": -2.87, "values_are": "means over the cells", "cells_without_a_result": 0, "barrier_standard_error_eV": 0.27, "barrier_standard_error_is": "from the 0.27 eV by which such a contact's cells usually scatter", "chemical_potentials_against_the_elements_eV": {"Zn": -1.64, "O": -1.64, "Zr": -0.39, "Ir": -1.16}, "cells": [{"contact_face": "(110)", "contact_strains_percent": [6.3, -2.0], "area_angstrom2": 45.4, "formula": "Ir8O48Zn40Zr31", "electron_barrier_eV": 0.02, "hole_barrier_eV": 2.48, "interface_energy_J_per_m2": -5.66, "rough_electron_barrier_at_the_opposite_face_eV": -0.4, "depth_of_the_deepest_atom_whose_bonding_differs_from_the_bulks_angstrom": 5.3, "k_mesh": [6, 4, 1], "largest_force_eV_per_angstrom": 0.137, "relaxation_settled": false, "thickest_mixed_layer_angstrom": 3.3, "contact_atoms": 39, "contact_atoms_over_3.6_angstrom_from_the_semiconductors": 18, "structure_from_the_learned_potential": {"lattice_angstrom": [[0.0, 5.61, 0.0], [-8.097, -2.805, 0.0], [0.615, 1.931, 40.838]], "species": ["Zr", "O", "O", "O", "Zr", "Zr", "Zr", "Zr", "O", "O", "Zr", "O", "O", "Zn", "Zn", "Zn", "Zn", "Zn", "O", "O", "O", "O", "O", "Zn", "Zn", "Zn", "Zn", "Zn", "O", "O", "O", "O", "O", "Zn", "Zn", "Zn", "Zn", "Zn", "O", "O", "O", "O", "O", "Zn", "Zn", "Zn", "Zn", "Zn", "O", "O", "O", "O", "O", "Zn", "Zn", "Zn", "Zn", "Zn", "O", "O", "O", "O", "O", "Zn", "Zn", "Zn", "Zn", "Zn", "O", "O", "O", "O", "O", "Zn", "Zn", "Zn", "Zn", "Zn", "Zn", "Zn", "Zn", "Zn", "O", "Zn", "Zr", "O", "Zr", "O", "O", "O", "Zr", "O", "Zr", "O", "O", "O", "O", "Zr", "Zr", "O", "Zr", "Ir", "Ir", "Zr", "Zr", "Zr", "Zr", "Zr", "Zr", "Ir", "Ir", "Zr", "Zr", "Zr", "Zr", "Zr", "Zr", "Ir", "Ir", "Zr", "Zr", "Zr", "Zr", "Zr", "Zr", "Ir", "Ir"], "cartesian_positions_angstrom": [[-8.071, 0.877, -14.958], [-1.28, 2.568, -13.536], [-6.803, -0.243, -13.518], [-8.086, 2.24, -13.269], [-3.227, 3.476, -13.179], [-4.852, 0.664, -13.162], [-1.688, 0.577, -13.114], [-6.385, 3.379, -13.1], [-4.777, -1.254, -12.036], [-3.298, 1.555, -12.049], [-8.094, 0.608, -11.962], [-6.144, 1.598, -11.749], [-1.936, 4.405, -11.761], [-5.657, -1.074, -10.177], [-2.431, 1.739, -10.177], [0.002, 1.618, -9.96], [-6.878, 2.11, -9.913], [-1.22, 4.905, -9.91], [-4.881, -0.922, -8.372], [-3.214, 1.882, -8.367], [-6.42, 1.861, -8.052], [-1.674, 4.663, -8.048], [0.003, 1.812, -7.97], [-4.771, 2.836, -7.595], [-3.323, 0.03, -7.596], [-6.452, -0.029, -7.474], [-1.642, 2.774, -7.471], [0.0, 5.557, -7.363], [-6.457, 0.0, -5.522], [-3.266, 0.013, -5.62], [-4.832, 2.819, -5.619], [-0.0, -0.017, -5.439], [-1.64, 2.804, -5.52], [-0.0, 1.886, -4.892], [-4.844, -0.948, -4.894], [-6.433, 1.875, -4.895], [-1.666, 4.679, -4.896], [-3.255, 1.856, -4.894], [0.0, 1.87, -2.929], [-4.858, -0.935, -2.929], [-6.478, 1.87, -2.929], [-1.619, 4.675, -2.929], [-3.239, 1.87, -2.929], [-6.478, 0.0, -2.296], [-3.239, 0.0, -2.296], [-4.858, 2.805, -2.296], [0.0, 0.0, -2.296], [-1.619, 2.805, -2.296], [-6.478, 0.0, -0.316], [-3.239, 0.0, -0.316], [-4.858, 2.805, -0.316], [0.0, 0.0, -0.316], [-1.619, 2.805, -0.316], [0.0, 1.87, 0.316], [-4.858, -0.935, 0.316], [-6.478, 1.87, 0.316], [-1.619, 4.675, 0.316], [-3.239, 1.87, 0.316], [0.0, 1.87, 2.296], [-4.858, -0.935, 2.296], [-6.478, 1.87, 2.296], [-1.619, 4.675, 2.296], [-3.239, 1.87, 2.296], [-6.478, 0.0, 2.929], [-3.239, 0.0, 2.929], [-4.858, 2.805, 2.929], [0.0, 0.0, 2.929], [-1.619, 2.805, 2.929], [-6.482, -0.012, 4.897], [-3.207, -0.002, 4.951], [-4.871, 2.791, 5.013], [-0.024, 0.006, 4.89], [-1.621, 2.831, 4.909], [-0.053, 1.857, 5.616], [-4.839, -0.835, 5.567], [-6.572, 1.833, 5.508], [-1.617, 4.657, 5.728], [-3.17, 1.855, 5.588], [-4.853, 3.038, 7.363], [-6.645, -0.766, 7.617], [-0.908, 0.439, 7.707], [-0.768, 3.393, 7.879], [-6.313, 1.58, 7.59], [-2.9, 1.911, 8.228], [-4.336, -1.108, 9.578], [-3.033, 0.343, 9.484], [-6.714, 1.927, 9.531], [-0.251, 0.421, 9.812], [-6.088, -0.014, 10.199], [-2.434, 3.422, 10.336], [-0.48, 2.357, 10.58], [-5.177, 2.821, 10.641], [-1.771, -0.403, 11.235], [-7.951, 1.336, 11.598], [-3.904, -0.78, 11.715], [-2.027, 1.512, 11.786], [-7.489, -1.45, 12.135], [-3.659, 2.692, 12.174], [-5.799, -0.339, 12.418], [-5.368, 1.577, 12.967], [-7.31, 2.568, 13.381], [-5.276, -1.404, 14.787], [-1.929, 1.408, 14.597], [-4.73, 1.367, 15.053], [-2.345, 4.208, 14.909], [-7.683, -0.226, 15.464], [-7.481, 2.638, 16.701], [-4.572, 4.138, 17.286], [-2.275, 1.351, 17.132], [-5.139, 1.392, 17.766], [-1.743, 4.186, 17.616], [-7.516, -0.105, 18.422], [-4.088, 0.056, 19.93], [-2.712, 2.865, 19.898], [-0.897, 0.014, 19.846], [-5.934, 2.846, 19.905], [-7.45, -0.122, 21.246], [-5.022, 1.343, 22.127], [-1.776, 4.145, 22.101], [-4.587, 4.121, 22.606], [-2.219, 1.321, 22.593], [-7.461, 2.668, 22.816], [-7.449, -0.139, 24.152], [-4.551, 1.296, 24.756], [-2.246, 4.105, 24.74], [-5.032, -1.388, 25.309], [-1.779, 1.423, 25.295]]}, "structure_relaxed_in_r2scan": {"lattice_angstrom": [[0.0, 5.61, 0.0], [-8.097, -2.805, 0.0], [-0.051, 1.958, 40.761]], "species": ["Zr", "O", "O", "O", "Zr", "Zr", "Zr", "Zr", "O", "O", "Zr", "O", "O", "Zn", "Zn", "Zn", "Zn", "Zn", "O", "O", "O", "O", "O", "Zn", "Zn", "Zn", "Zn", "Zn", "O", "O", "O", "O", "O", "Zn", "Zn", "Zn", "Zn", "Zn", "O", "O", "O", "O", "O", "Zn", "Zn", "Zn", "Zn", "Zn", "O", "O", "O", "O", "O", "Zn", "Zn", "Zn", "Zn", "Zn", "O", "O", "O", "O", "O", "Zn", "Zn", "Zn", "Zn", "Zn", "O", "O", "O", "O", "O", "Zn", "Zn", "Zn", "Zn", "Zn", "Zn", "Zn", "Zn", "Zn", "O", "Zn", "Zr", "O", "Zr", "O", "O", "O", "Zr", "O", "Zr", "O", "O", "O", "O", "Zr", "Zr", "O", "Zr", "Ir", "Ir", "Zr", "Zr", "Zr", "Zr", "Zr", "Zr", "Ir", "Ir", "Zr", "Zr", "Zr", "Zr", "Zr", "Zr", "Ir", "Ir", "Zr", "Zr", "Zr", "Zr", "Zr", "Zr", "Ir", "Ir"], "cartesian_positions_angstrom": [[-8.06, 0.981, -14.913], [-1.278, 2.616, -13.579], [-6.799, -0.227, -13.559], [-8.081, 2.338, -13.204], [-3.237, 3.53, -13.197], [-4.841, 0.705, -13.197], [-1.696, 0.644, -13.041], [-6.353, 3.426, -12.999], [-4.748, -1.192, -11.976], [-3.306, 1.618, -12.018], [-8.086, 0.643, -11.958], [-6.127, 1.572, -11.711], [-1.958, 4.4, -11.728], [-5.643, -1.059, -10.175], [-2.409, 1.777, -10.194], [0.022, 1.584, -9.966], [-6.894, 2.066, -9.893], [-1.214, 4.91, -9.914], [-4.876, -0.919, -8.372], [-3.204, 1.889, -8.392], [-6.409, 1.848, -8.038], [-1.676, 4.658, -8.052], [0.006, 1.806, -7.95], [-4.769, 2.841, -7.603], [-3.31, 0.045, -7.605], [-6.451, -0.042, -7.473], [-1.632, 2.77, -7.484], [0.003, 5.542, -7.367], [-6.457, -0.008, -5.514], [-3.263, 0.017, -5.619], [-4.828, 2.821, -5.618], [0.001, -0.025, -5.436], [-1.638, 2.799, -5.523], [-0.0, 1.88, -4.897], [-4.839, -0.946, -4.899], [-6.428, 1.872, -4.902], [-1.665, 4.675, -4.901], [-3.252, 1.86, -4.898], [0.0, 1.87, -2.929], [-4.858, -0.935, -2.929], [-6.478, 1.87, -2.929], [-1.619, 4.675, -2.929], [-3.239, 1.87, -2.929], [-6.478, 0.0, -2.296], [-3.239, 0.0, -2.296], [-4.858, 2.805, -2.296], [0.0, 0.0, -2.296], [-1.619, 2.805, -2.296], [-6.478, 0.0, -0.316], [-3.239, 0.0, -0.316], [-4.858, 2.805, -0.316], [0.0, 0.0, -0.316], [-1.619, 2.805, -0.316], [0.0, 1.87, 0.316], [-4.858, -0.935, 0.316], [-6.478, 1.87, 0.316], [-1.619, 4.675, 0.316], [-3.239, 1.87, 0.316], [0.0, 1.87, 2.296], [-4.858, -0.935, 2.296], [-6.478, 1.87, 2.296], [-1.619, 4.675, 2.296], [-3.239, 1.87, 2.296], [-6.478, 0.0, 2.929], [-3.239, 0.0, 2.929], [-4.858, 2.805, 2.929], [0.0, 0.0, 2.929], [-1.619, 2.805, 2.929], [-6.452, -0.01, 4.893], [-3.235, 0.016, 4.962], [-4.857, 2.747, 4.933], [-0.008, 0.012, 4.873], [-1.645, 2.867, 4.905], [-0.029, 1.901, 5.504], [-4.814, -0.946, 5.632], [-6.537, 1.851, 5.468], [-1.617, 4.728, 5.74], [-3.193, 1.884, 5.654], [-5.206, 3.048, 7.575], [-6.694, -0.594, 7.541], [-0.972, 0.963, 7.627], [-0.919, 3.665, 7.941], [-6.584, 1.492, 7.657], [-3.117, 2.077, 8.365], [-4.732, -1.175, 9.719], [-3.382, 0.309, 9.379], [-6.843, 2.053, 9.641], [-0.352, 0.615, 9.754], [-6.364, 0.14, 10.392], [-2.707, 3.178, 10.264], [-0.58, 2.445, 10.748], [-5.533, 3.044, 11.049], [-2.01, -0.426, 10.676], [-8.523, 1.525, 11.827], [-3.778, -0.953, 11.921], [-2.078, 1.284, 11.811], [-7.679, -1.246, 12.276], [-3.709, 2.516, 12.229], [-5.776, -0.604, 12.564], [-5.15, 1.274, 12.976], [-8.292, 2.889, 13.572], [-5.907, -1.386, 14.98], [-2.287, 1.493, 14.726], [-5.44, 1.487, 15.039], [-3.039, 4.36, 15.141], [-8.287, 0.016, 15.603], [-8.212, 2.814, 16.818], [-5.273, 4.23, 17.442], [-2.997, 1.481, 17.215], [-5.857, 1.519, 17.787], [-2.465, 4.29, 17.716], [-8.246, 0.05, 18.527], [-4.809, 0.174, 19.987], [-3.459, 2.955, 19.974], [-1.644, 0.177, 19.909], [-6.653, 2.941, 19.972], [-8.19, 0.033, 21.281], [-5.756, 1.454, 22.166], [-2.519, 4.27, 22.131], [-5.339, 4.254, 22.664], [-2.946, 1.461, 22.638], [-8.198, 2.812, 22.818], [-8.228, -0.04, 24.125], [-5.335, 1.388, 24.785], [-2.899, 4.25, 24.755], [-5.661, -1.352, 25.354], [-2.446, 1.531, 25.3]]}}], "notes_on_the_results": {"notes": ["in cell 1 one or more of the contact's atoms have at least four O neighbours, as in their oxide, which the mixed layer's thickness can miss; the barrier is that of this reacted interface", "in cell 1 the two interfaces together hold much more O than the semiconductor's formula gives, as the search could add and remove atoms; a real contact with less O to draw on could have another barrier", "the relaxation of cell 1 stopped before it had settled, so those values aren't a fully relaxed interface's", "at electron barriers under 0.37 eV the Fermi level is inside r²SCAN's own conduction band, whose electrons may hold the barrier up", "in its cell the two crystals have mixed, so the interface isn't abrupt: the barrier there is that of the mixed layer found, and not of the contact's own crystal and face, and the interface energy includes the heat of that reaction, as far as this thin cell and short search let it go", "the search could add or remove atoms at the chemical potentials given, as if from a reservoir, and the interface energy includes what that gained; had the two crystals been their only source, with pure elements left over, the same cells would give −2.87 J/m², or less if those elements reacted in turn"]}, "run_times": ["structure search with the learned potential PET-MAD (127 atoms): 551 s on 16 vCPUs (AMD EPYC).", "r²SCAN relaxation in our DFT code (127 atoms): 669 s on 16 vCPUs (AMD EPYC).", "r²SCAN single point in our DFT code (127 atoms): 963 s on 16 vCPUs (Intel Xeon)."]}